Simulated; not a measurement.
{"formula": "Li4Sr3Ge2N6", "space_group": "C2/m", "property": "electronic permittivity and Born charges", "method": {"name": "HSE06 perturbation theory, with the ions held, on the structure from r²SCAN", "program": "dft", "known_error": "In our tests of HSE06 on 19 crystals without moments, the electronic permittivity was typically 2% from the measured one, and at worst 35% too low."}, "notes": ["The indices and the reflectance, at normal incidence, hold well below the gap and above the vibrations, and the polarisability is by Clausius and Mossotti's relation. A single permittivity is a mean over directions, and the single index and the reflectance follow from the mean electronic permittivity. The principal indices are listed lowest first, and the birefringence is their spread.", "Tensors have x along a and y in the plane of a and b, and a Born tensor is that of the atom at its site's listed position, with a row for each direction of the field. An element's sites are numbered in the structure's order.", "The structure's stability wasn't tested in HSE06.", "The remaining notes are on the crystal's structure and ground state.", "The gap in r²SCAN is typically 20 to 30% too narrow, by our tests."], "values": {"electronic_permittivity": 4.77, "refractive_index": 2.19, "principal_refractive_indices": [2.124, 2.209, 2.222], "birefringence": 0.098, "reflectance_below_the_gap": 0.138, "electronic_polarisability_Å3_per_formula_unit": 25.7, "electronic_permittivity_tensor": [[4.81, 0, -0.2], [0, 4.88, 0], [-0.2, 0, 4.64]], "born_charges_e": [{"site": "Li", "mean": 0.98, "tensor": [[0.84, -0.19, 0.07], [-0.24, 0.99, 0.04], [0.03, -0.06, 1.1]]}, {"site": "Sr1", "mean": 2.69, "tensor": [[2.88, 0, -0.15], [0, 2.39, 0], [-0.36, 0, 2.81]]}, {"site": "Sr2", "mean": 2.33, "tensor": [[2.63, 0, 0.05], [0, 2.5, 0], [0.11, 0, 1.87]]}, {"site": "Ge", "mean": 2.55, "tensor": [[2.4, 0, -0.66], [0, 2.62, 0], [-0.57, 0, 2.63]]}, {"site": "N1", "mean": -2.79, "tensor": [[-3.21, 0, 0.05], [0, -2.29, 0], [0.03, 0, -2.87]]}, {"site": "N2", "mean": -2.7, "tensor": [[-2.47, 0.28, 0.25], [0.32, -3.0, -0.31], [0.27, -0.24, -2.62]]}]}, "structure": {"cell": {"a": 6.142, "b": 9.992, "c": 6.307, "beta": 91.37}, "sites": [["Li", "8j", 0.1371, 0.3206, 0.8811], ["Sr", "2a", 0, 0, 0], ["Sr", "4h", 0, 0.1901, 0.5], ["Ge", "4i", 0.3881, 0, 0.6792], ["N", "4i", 0.3013, 0, 0.3695], ["N", "8j", 0.2038, 0.3441, 0.1982]], "relaxed_in": "r²SCAN", "starting_structure": "a measured one from the Crystallography Open Database"}, "ground_state": {"method": "r²SCAN", "program": "dft", "energy_above_hull_meV_per_atom": 0, "magnetic_order": "none"}, "run_times": {"this_property": ["HSE06 single point (15 atoms, 3×3×3 k-mesh): 21 s on 16 vCPUs (AMD EPYC).", "HSE06 DFPT permittivity and Born charges with their ground state (15 atoms, 3×3×3 k-mesh, 4×4×4 k-mesh for the field's response in a reduced basis, 2×2×2 k-mesh for the exact exchange in that response): 15 min on 16 vCPUs (AMD EPYC).", "Together these used 4.1 vCPU-hours."]}}